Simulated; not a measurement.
{"material": "amorphous Si₆₈Al₃₂ oxynitride with 68% N", "family": "silicate glasses and oxynitrides", "design": {"base": "Si", "second": "Al", "second_percent": 32, "third": null, "third_percent": 0, "fourth": null, "fourth_percent": 0, "nitrogen": 68}, "nominal_atomic_percent": {"Al": 13.48, "N": 39.35, "O": 18.52, "Si": 28.65}, "method": "The learned potential PET-MAD-S 1.6 cooled 6 melts of about 101 atoms (starting temperature 3600 to 4300 K) at 80 to 94 K/ps, with its pressure corrected to DFT's, to 45% of their starting temperature, and then to 300 K in a few ps. r²SCAN+rVV10 then relaxed each glass's atoms and volume at 0 K. Springs kept the hot anions from pairing. So fast a quench leaves more disorder than a real glass has, and the composition may really crystallise or unmix. VASP then calculated the cells in r²SCAN+rVV10 at one k-point, without spin. A learned potential proposes how the ions follow a strain or a field, and directions in which it slides are pinned. That can leave one cell's modulus a fifth too high. The moduli are Voigt's averages, an upper bound. Neighbours are counted within 1.32 times the cation's usual distance to its three nearest anions, and their means are over the cations. The mean bond length averages each kind of bond's median. The formation energy is from the elements' crystals and molecules, with no correction. The electrons' responses are plain r²SCAN's. The spectrum is of independent electrons on a finer mesh, with the empty bands raised by HSE06's shift. Tauc's line is fitted where α is 30,000 to 200,000 per cm, and no gap is given where it ends well below the cells' lowest transitions. The index is at 633 nm, from ε∞ in a finite field, with that spectrum's dispersion.", "check_against_measurements": {"summary": "Against measurements on dense films and bulk glasses of oxides and oxynitrides, this method's mean error, and its root-mean-square error in a change, were: density 1% low and 5% (45 cases); Young's modulus 18% low and 21% (29 cases); index 1% high and 3% (34 cases); dielectric constant κ 3% low and 37% (76 cases); Tauc gap 13% low and 23% (31 cases, and 1 with no value). Over amorphous materials of all sorts, they were 1% high and 2% for 50 bond lengths, and 1% high and 13% for 53 coordination numbers. No formation energy or thermal conductivity was compared.", "properties": {"density": {"bar": "met", "least_change_taken_as_resolved": "12%"}, "Young's modulus": {"bar": "missed, with an error in a change of 21% (23% among films), against a bar of 11% and 64% for predicting no change", "least_change_taken_as_resolved": "26%"}, "refractive index": {"bar": "missed, with an error in a change of 4.1% among films, against a bar of 3.5% and 19% for predicting no change", "least_change_taken_as_resolved": "7%"}, "dielectric constant κ": {"bar": "missed, with an error in a change of 37% (45% among films), against a bar of 15% and 90% for predicting no change", "least_change_taken_as_resolved": "57%"}, "Tauc gap": {"bar": "missed, with an error in a change of 23%, against a bar of 9% and 39% for predicting no change", "least_change_taken_as_resolved": "26%"}, "mean bond length": {"bar": "missed, with an error in a change of 2.7% among films, against a bar of 2% and 22% for predicting no change", "least_change_taken_as_resolved": "4%"}, "mean coordination number": {"bar": "missed, with an error in a change of 13% (15% among films), against a bar of 10% and 69% for predicting no change", "least_change_taken_as_resolved": "17%"}}}, "density_g_per_cm3": {"mean": 2.925, "standard_error": 0.05, "cells": 6}, "youngs_modulus_gpa": {"mean": 196.775, "standard_error": 7.547, "cells": 6}, "refractive_index": {"mean": 1.895, "standard_error": 0.024, "cells": 4}, "static_dielectric_constant": {"mean": 7.984, "standard_error": 0.425, "cells": 4}, "tauc_gap_ev": {"mean": 4.734, "standard_error": 0.102, "cells": 4}, "mean_coordination": {"mean": 4.075, "standard_error": 0.024, "cells": 6}, "mean_bond_length_angstrom": {"mean": 1.764, "standard_error": 0.005, "cells": 6}, "formation_energy_ev_per_atom": {"mean": -1.684, "standard_error": 0.006, "cells": 6}, "neighbours": {"Al": {"N": {"number": 2.878, "median_distance_angstrom": 1.881}, "O": {"number": 1.329, "median_distance_angstrom": 1.839}}, "N": {"Al": {"number": 0.992, "median_distance_angstrom": 1.881}, "Si": {"number": 2.223, "median_distance_angstrom": 1.731}}, "O": {"Al": {"number": 0.973, "median_distance_angstrom": 1.839}, "Si": {"number": 1.473, "median_distance_angstrom": 1.651}}, "Si": {"N": {"number": 3.058, "median_distance_angstrom": 1.731}, "O": {"number": 0.954, "median_distance_angstrom": 1.651}}}, "spectrum": {"note": "Near and below the gap it includes the defect states that so fast a quench leaves.", "photon_energy_ev": [3.7, 4.2, 4.7, 5.2, 5.7, 6.2, 6.7, 7.2, 7.7], "epsilon_2": [0.001, 0.008, 0.051, 0.136, 0.329, 0.706, 1.155, 1.565, 2.098]}, "notes_on_the_results": {"remarks": ["HSE06's highest filled and lowest empty levels at Γ, which may be a defect's, lie 4.01, 3.59, 4.45, 4.57 eV apart in the cells. It puts the six levels on each side of the gap 0.91 eV further apart, on average, than r²SCAN does.", "Tauc's line is fitted to the cells' mean r²SCAN spectrum of independent electrons, raised by that much, where α is 30,000 to 200,000 cm⁻¹. α first reaches 10,000 cm⁻¹ at 5.05 eV and 100,000 cm⁻¹ at 6.25 eV.", "The cells' own indices are 1.926, 1.880, 1.832, 1.938, and those cells' mean density is 2.924 g/cm³."]}, "run_times": ["melt and quench on the learned potential PET-MAD-S 1.6, 6 runs (97 to 102 atoms): 6,593 to 8,324 s each on 4 vCPUs (AMD EPYC).", "r²SCAN+rVV10 relaxation in VASP, 6 runs (97 to 102 atoms): 225 to 381 s each on 16 vCPUs (AMD EPYC, Intel Xeon).", "r²SCAN response to a field in VASP, 4 runs (97 to 102 atoms): 371 to 1,039 s each on 16 vCPUs (AMD EPYC, Intel Xeon).", "r²SCAN+rVV10 force constants in VASP, 4 runs (97 to 102 atoms): 329 to 453 s each on 16 vCPUs (AMD EPYC, Intel Xeon).", "r²SCAN+rVV10 elastic constants in VASP, 6 runs (97 to 102 atoms): 447 to 758 s each on 16 vCPUs (AMD EPYC, Intel Xeon).", "HSE06 levels in VASP, 4 runs (97 to 102 atoms): 77 to 129 s each on 16 vCPUs (AMD EPYC, Intel Xeon).", "r²SCAN optical spectrum in VASP, 4 runs (97 to 102 atoms): 241 to 420 s each on 16 vCPUs (AMD EPYC, Intel Xeon)."]}